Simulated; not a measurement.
{"material": "amorphous SiO₂/largely crystalline HfO₂ with an oxide layer of 75% Ge and 25% Th", "family": "dipole layers between amorphous silica and largely crystalline hafnia", "design": {"dopant": "Ge", "codopant": "Th", "share": 25}, "added_cations_1e14_per_cm2": {"Ge": 5.44, "Th": 1.81}, "method": "Learned potentials made this structure. NEP89 quenched the two films, and PET-MAD relaxed them, and then, with every mass set to 25 u, melted the middle of the stack at 5000 K, held it at 3200 K for 4.5 ps, cooled it to 1400 K in 9 ps and then to 100 K, and relaxed it. r²SCAN at 500 eV (PAW, Γ point, dipole correction) then relaxed it for up to 12 steps, towards 0.12 eV/Å. Atoms tagged 0 stayed where the potentials put them, and those tagged 2 moved as one body. The undoped stacks' and crystalline oxides' values were calculated beforehand in the DFT code, with the same PAW files. A threshold shift is the vacuum step of a blank, which is the same stack with a layer of HfO₂, less this stack's.", "check_against_measurements": "This method missed its check: for six elements, differences between mean shifts were 0.32 V off, where 0.25 was allowed and predicting no change gives 0.44. That supports a large change's direction, and not its size. The other quantities are unchecked. No measured shift was compared for Ge. No measured shift was compared for Th.", "limits": "There is no silicon channel, gate metal or fixed charge, and the layer was put at the interface by hand. The potentials have no explicit long-range electrostatics. PET-MAD's energies favour large dipoles more than r²SCAN's do, so it probably exaggerates differences between layers. The slab's free faces can set its gap. The melt's height is fixed by an assumed volume for each oxide, which the added thickness mostly repeats.", "note": "This is one small glass. Its step scatters from glass to glass by 0.6 to 1.2 V, depending on the layer, so only the mean of many is a prediction. A state's shares are as the DFT code divides it among the atoms, and another division would give other shares.", "zero_of_the_shifts": "The blank only adds HfO₂ to HfO₂, which should shift nothing, yet its vacuum step lies 0.26 ± 0.05 V from that of the stack with no layer, for an unknown cause. So the zero of these shifts is unsure by about that much, and those from the blank were mostly more negative than the measured ones. This layer's mean shift is negative from the blank and positive from the stack with no layer, so the calculation doesn't show which way it moves a threshold.", "threshold_shift_of_all_cells_V": {"mean": -0.106, "standard_error": 0.07, "cells": 124, "mean_from_the_stack_with_no_layer": 0.166}, "r2SCAN": {"vacuum_step_hafnia_less_silica_eV": -2.171, "slab_gap_eV": 4.047, "highest_filled_state_shares": {"O": 0.91, "Si": 0.01, "Hf": 0.0, "Ge": 0.02, "Th": 0.06}, "lowest_empty_state_shares": {"O": 0.58, "Si": 0.01, "Hf": 0.13, "Ge": 0.25, "Th": 0.03}, "threshold_shift_V": 1.164, "largest_force_left_eV_per_angstrom": 0.138, "dopants": {"Ge": {"effective_coordination_number": 4.16, "oxygen_bond_angstrom": 1.776, "share_of_its_oxygens_on_Si": 0.22, "share_of_its_oxygens_on_Hf": 0.39}, "Th": {"effective_coordination_number": 5.5, "oxygen_bond_angstrom": 2.309, "share_of_its_oxygens_on_Si": 0.25, "share_of_its_oxygens_on_Hf": 0.58}}, "Si_O_Si_bridges": 44, "oxygens_on_one_Si": 8, "O_O_bonds": 0}, "structure_from_the_learned_potentials": {"cell_angstrom": [10.5, 10.5, 29.0], "elements": "O Si O Si O O O O O O Si O Si O O O O Si O Si O O O Si O O Si O O O O Si Si Si O O Si O Si O O O O O O O Si Si Si O Si O Si Si O Si O O O O Si O Si Si O O O O O O Si O O Hf O O Hf Hf Hf Hf O Hf O O Hf O Hf Hf Hf Hf O Hf O O O Hf O O Hf Hf O O O O O O O O O O O Hf Hf O O O O O Hf O Hf Hf O Hf Hf O O O Hf O O O O O O O Hf O O O O O O O O O O Ge Th Ge O Th Ge Ge O O O O O O O Ge O O Ge O O O", "tags": "011100111010010010100100011001100000111000110001110100000111101111111011211212222112122221111221122112222122121211212221211211122221121111121211111111111111111111111111", "positions_angstrom": [[3.092, 1.121, 7.509], [0.63, 9.42, 10.226], [5.433, 5.975, 9.525], [6.407, 0.094, 10.304], [2.183, 6.984, 5.717], [3.866, 6.94, 7.758], [1.891, 2.151, 9.587], [10.054, 8.472, 9.437], [2.687, 0.894, 11.819], [9.058, 6.115, 8.427], [4.176, 0.312, 12.104], [5.565, 9.463, 7.35], [1.804, 0.98, 8.474], [0.186, 6.296, 10.673], [3.583, 2.873, 5.694], [0.832, 9.074, 6.356], [8.827, 2.236, 10.516], [8.568, 6.41, 6.916], [1.751, 10.077, 9.278], [7.041, 9.083, 7.912], [3.903, 4.361, 7.992], [0.122, 7.557, 13.132], [1.005, 6.893, 8.029], [4.42, 4.039, 6.477], [9.868, 6.897, 6.027], [7.168, 3.066, 13.024], [4.196, 9.196, 14.742], [9.535, 0.22, 5.348], [8.294, 2.97, 7.977], [4.319, 9.57, 13.145], [4.839, 10.371, 10.684], [8.001, 0.454, 5.88], [0.483, 0.132, 6.082], [3.167, 1.306, 5.903], [6.786, 10.088, 5.143], [8.024, 4.979, 6.294], [3.21, 5.1, 11.514], [7.294, 5.822, 11.68], [6.134, 5.186, 10.78], [7.524, 7.674, 7.158], [7.779, 2.079, 5.702], [0.487, 0.898, 7.529], [6.969, 9.253, 9.539], [0.516, 2.41, 11.787], [7.997, 10.326, 7.41], [5.934, 3.531, 6.684], [3.774, 6.914, 6.114], [7.647, 2.636, 9.471], [1.997, 2.247, 11.211], [1.524, 8.468, 11.2], [7.532, 3.424, 6.626], [2.287, 6.131, 12.38], [3.947, 5.738, 8.865], [5.308, 9.598, 5.753], [4.627, 8.132, 5.402], [0.841, 7.464, 6.505], [4.285, 0.281, 5.336], [6.637, 1.364, 9.321], [7.111, 0.529, 11.729], [10.23, 0.018, 10.996], [9.742, 1.442, 11.598], [4.343, 5.45, 5.649], [10.314, 6.876, 9.175], [6.583, 1.579, 12.937], [6.735, 3.831, 10.078], [3.546, 0.066, 15.388], [2.752, 3.576, 11.681], [2.859, 5.64, 10.015], [8.868, 6.56, 15.302], [1.712, 0.873, 5.271], [1.047, 7.071, 11.873], [4.804, 5.06, 11.784], [3.656, 3.0, 21.851], [9.1, 9.916, 19.705], [0.376, 5.101, 14.216], [8.856, 8.246, 23.805], [1.229, 1.096, 18.47], [10.153, 2.995, 23.433], [2.242, 8.248, 22.332], [4.905, 2.996, 23.435], [6.377, 9.996, 22.043], [9.111, 2.954, 19.799], [5.118, 6.096, 17.425], [8.905, 6.495, 21.848], [1.162, 8.219, 18.406], [8.856, 1.248, 23.805], [10.153, 6.495, 23.433], [10.154, 9.995, 23.434], [7.49, 1.246, 22.33], [3.837, 2.978, 19.741], [8.67, 3.971, 15.648], [6.379, 4.725, 18.444], [7.74, 10.185, 18.208], [8.905, 9.994, 21.848], [3.607, 8.248, 23.809], [9.007, 6.482, 19.665], [5.013, 1.249, 20.097], [3.607, 4.752, 23.809], [2.241, 4.749, 22.334], [3.778, 6.528, 19.727], [1.923, 2.46, 14.315], [0.797, 4.746, 23.856], [3.607, 1.249, 23.808], [8.857, 4.747, 23.806], [1.128, 6.498, 22.044], [4.972, 8.131, 19.455], [8.907, 2.996, 21.847], [6.05, 8.245, 23.853], [0.737, 7.762, 15.928], [6.378, 2.995, 22.044], [10.237, 4.709, 19.903], [4.904, 9.995, 23.434], [6.376, 1.253, 18.639], [7.807, 8.235, 20.115], [6.049, 1.245, 23.856], [1.068, 4.731, 16.466], [1.128, 2.996, 22.046], [1.128, 9.998, 22.045], [7.491, 4.746, 22.33], [7.721, 1.317, 20.205], [2.24, 1.247, 22.334], [4.482, 6.257, 15.452], [2.458, 9.873, 18.259], [7.49, 8.246, 22.33], [3.875, 9.964, 19.685], [5.003, 4.865, 19.859], [2.529, 1.188, 20.154], [3.656, 9.997, 21.85], [4.904, 6.495, 23.434], [6.377, 6.495, 22.043], [3.656, 6.499, 21.849], [7.689, 4.648, 20.123], [1.223, 1.223, 16.524], [0.799, 8.246, 23.857], [5.271, 2.961, 18.188], [2.489, 8.222, 20.179], [1.232, 4.714, 18.536], [2.398, 6.466, 18.258], [2.506, 4.753, 20.21], [0.799, 1.245, 23.857], [10.304, 8.082, 19.875], [6.049, 4.745, 23.855], [3.314, 4.776, 14.954], [7.622, 6.359, 18.181], [9.008, 1.134, 16.106], [5.492, 8.676, 15.648], [10.34, 6.385, 17.9], [9.042, 2.743, 16.722], [7.991, 5.088, 13.693], [2.002, 0.847, 15.069], [4.974, 1.584, 12.735], [6.454, 8.361, 17.675], [10.404, 6.091, 15.916], [1.714, 4.13, 14.833], [1.136, 10.117, 14.13], [7.781, 2.914, 18.067], [10.471, 9.895, 18.197], [5.163, 10.271, 18.067], [10.293, 2.935, 17.986], [9.044, 9.285, 14.701], [3.364, 7.8, 14.825], [0.188, 8.68, 14.484], [10.239, 1.253, 19.923], [2.357, 2.993, 18.37], [8.604, 0.456, 14.534], [6.901, 0.747, 14.334], [9.288, 1.265, 13.15], [6.115, 5.794, 14.59]]}, "structure_after_r2SCAN": {"cell_angstrom": [10.5, 10.5, 29.0], "elements": "O Si O Si O O O O O O Si O Si O O O O Si O Si O O O Si O O Si O O O O Si Si Si O O Si O Si O O O O O O O Si Si Si O Si O Si Si O Si O O O O Si O Si Si O O O O O O Si O O Hf O O Hf Hf Hf Hf O Hf O O Hf O Hf Hf Hf Hf O Hf O O O Hf O O Hf Hf O O O O O O O O O O O Hf Hf O O O O O Hf O Hf Hf O Hf Hf O O O Hf O O O O O O O Hf O O O O O O O O O O Ge Th Ge O Th Ge Ge O O O O O O O Ge O O Ge O O O", "tags": "011100111010010010100100011001100000111000110001110100000111101111111011211212222112122221111221122112222122121211212221211211122221121111121211111111111111111111111111", "positions_angstrom": [[3.092, 1.121, 7.509], [0.62, 9.38, 10.215], [5.425, 5.994, 9.503], [6.274, 0.064, 10.232], [2.183, 6.984, 5.717], [3.866, 6.94, 7.758], [1.841, 2.151, 9.581], [10.041, 8.441, 9.425], [2.516, 0.782, 11.772], [9.058, 6.115, 8.427], [3.99, 0.152, 12.028], [5.565, 9.463, 7.35], [1.804, 0.98, 8.474], [0.186, 6.209, 10.606], [3.583, 2.873, 5.694], [0.832, 9.074, 6.356], [8.713, 2.153, 10.509], [8.568, 6.41, 6.916], [1.745, 10.062, 9.279], [7.041, 9.083, 7.912], [3.903, 4.361, 7.992], [-0.008, 7.294, 13.068], [1.005, 6.893, 8.029], [4.42, 4.039, 6.477], [9.868, 6.897, 6.027], [6.962, 2.855, 13.124], [3.838, 8.925, 14.581], [9.535, 0.22, 5.348], [8.294, 2.97, 7.977], [4.081, 9.352, 13.01], [4.706, 10.315, 10.603], [8.001, 0.454, 5.88], [0.483, 0.132, 6.082], [3.167, 1.306, 5.903], [6.786, 10.088, 5.143], [8.024, 4.979, 6.294], [3.154, 4.997, 11.484], [7.197, 5.807, 11.632], [6.076, 5.139, 10.712], [7.524, 7.674, 7.158], [7.779, 2.079, 5.702], [0.487, 0.898, 7.529], [6.92, 9.233, 9.53], [0.398, 2.384, 11.756], [7.997, 10.326, 7.41], [5.934, 3.531, 6.684], [3.774, 6.914, 6.114], [7.583, 2.585, 9.428], [1.889, 2.184, 11.207], [1.456, 8.404, 11.222], [7.532, 3.424, 6.626], [2.233, 6.029, 12.346], [3.947, 5.738, 8.865], [5.308, 9.598, 5.753], [4.627, 8.132, 5.402], [0.841, 7.464, 6.505], [4.285, 0.281, 5.336], [6.529, 1.345, 9.261], [6.962, 0.466, 11.659], [10.193, -0.022, 10.945], [9.661, 1.367, 11.561], [4.343, 5.45, 5.649], [10.314, 6.854, 9.154], [6.378, 1.38, 12.918], [6.694, 3.797, 10.031], [3.29, -0.178, 15.261], [2.677, 3.485, 11.705], [2.846, 5.574, 9.996], [8.55, 6.402, 15.103], [1.712, 0.873, 5.271], [0.993, 6.967, 11.832], [4.76, 4.929, 11.715], [3.105, 2.518, 21.666], [8.603, 9.457, 19.512], [-0.023, 4.757, 14.101], [8.306, 7.765, 23.62], [0.725, 0.633, 18.301], [9.603, 2.513, 23.248], [1.691, 7.766, 22.147], [4.355, 2.514, 23.25], [5.826, 9.514, 21.858], [8.586, 2.501, 19.633], [4.582, 5.748, 17.328], [8.355, 6.013, 21.662], [0.653, 7.766, 18.16], [8.305, 0.767, 23.62], [9.602, 6.013, 23.248], [9.604, 9.513, 23.249], [6.94, 0.764, 22.144], [3.343, 2.523, 19.568], [8.487, 3.983, 15.79], [5.844, 4.292, 18.27], [7.263, 9.749, 18.016], [8.355, 9.513, 21.663], [3.057, 7.767, 23.623], [8.504, 6.002, 19.489], [4.487, 0.788, 19.904], [3.056, 4.27, 23.624], [1.69, 4.267, 22.148], [3.255, 6.083, 19.545], [1.681, 2.155, 14.227], [0.247, 4.264, 23.67], [3.056, 0.767, 23.623], [8.306, 4.266, 23.621], [0.578, 6.016, 21.859], [4.456, 7.682, 19.355], [8.356, 2.514, 21.662], [5.499, 7.763, 23.668], [0.37, 7.35, 15.937], [5.828, 2.513, 21.859], [9.709, 4.261, 19.782], [4.354, 9.513, 23.249], [5.861, 0.8, 18.443], [7.269, 7.778, 19.915], [5.498, 0.764, 23.671], [0.706, 4.278, 16.333], [0.577, 2.514, 21.861], [0.577, 9.516, 21.86], [6.941, 4.264, 22.145], [7.17, 0.881, 20.016], [1.69, 0.765, 22.148], [4.018, 6.051, 15.325], [1.965, 9.399, 18.062], [6.94, 7.764, 22.145], [3.351, 9.492, 19.514], [4.473, 4.406, 19.687], [1.994, 0.701, 19.984], [3.105, 9.515, 21.664], [4.354, 6.013, 23.248], [5.826, 6.014, 21.858], [3.106, 6.017, 21.664], [7.135, 4.166, 19.945], [0.834, 0.829, 16.375], [0.248, 7.764, 23.672], [4.785, 2.516, 18.019], [1.955, 7.762, 20.004], [0.733, 4.24, 18.396], [1.877, 6.009, 18.1], [1.985, 4.292, 20.047], [0.248, 0.763, 23.672], [9.764, 7.613, 19.638], [5.498, 4.263, 23.67], [2.905, 4.557, 14.779], [7.123, 5.888, 18.013], [8.677, 0.949, 15.935], [5.058, 8.26, 15.506], [9.816, 5.852, 17.726], [8.648, 2.508, 16.6], [7.596, 4.965, 13.639], [1.718, 0.544, 14.958], [4.777, 1.386, 12.742], [5.976, 7.904, 17.595], [9.905, 5.581, 15.819], [1.349, 3.814, 14.69], [0.918, 9.762, 14.052], [7.301, 2.513, 17.844], [9.974, 9.456, 18.007], [4.678, 9.784, 17.924], [9.857, 2.532, 17.901], [8.862, 9.033, 14.591], [2.897, 7.6, 14.625], [-0.019, 8.327, 14.472], [9.697, 0.787, 19.748], [1.888, 2.531, 18.225], [8.44, 0.189, 14.37], [6.723, 0.413, 14.204], [9.192, 1.113, 13.102], [5.694, 5.537, 14.59]]}, "run_times": ["melt and quench of 2 cells with the learned potential PET-MAD, 64 runs (168 atoms): 2,076 to 5,942 s each on 4 vCPUs (AMD EPYC, Intel Xeon).", "r²SCAN relaxation, 127 runs (168 atoms): 163 to 1,431 s each on 16 vCPUs (AMD EPYC, Intel Xeon).", "HSE06 single point, 4 runs (168 atoms): 518 to 877 s each on 16 vCPUs (AMD EPYC, Intel Xeon)."]}